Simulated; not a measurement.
{"formula": "KZr2(AsO4)3", "space_group": "R-3c", "property": "electric field gradients and quadrupole couplings", "method": {"name": "r²SCAN", "program": "dft", "known_error": "In our tests on 74 crystals, 83 quadrupole couplings of various elements lay typically 10% from the measured ones, and within 25% four times in five, though small ones can be far off."}, "notes": ["The gradients are for atoms at rest. Vzz is the tensor's principal value of largest size. A coupling is the size of eQVzz/h, for the isotope's tabulated quadrupole moment Q (Stone, IAEA, INDC(NDS)-0833, 2021). A site's number counts its element's sites in the structure's order.", "The remaining notes are on the crystal's structure and ground state.", "The gap in r²SCAN is typically 20 to 30% too narrow, by our tests."], "caution": "Some of these results are doubtful; see the notes after them.", "structure": {"cell": {"a": 9.134, "c": 24.494}, "sites": [["K", "6b", 0, 0, 0], ["Zr", "12c", 0, 0, 0.1471], ["As", "18e", 0.2849, 0, 0.25], ["O", "36f", 0.0279, 0.191, 0.9063], ["O", "36f", 0.0411, 0.2038, 0.1946]], "relaxed_in": "r²SCAN", "starting_structure": "a calculated one from the Materials Project"}, "values": {"sites": {"K": {"Vzz_1e21_V_per_m2": -3.06, "asymmetry": 0.0, "isotope": "39K", "quadrupole_coupling_size_MHz": 4.46, "highest_NQR_line_MHz": 2.23}, "Zr": {"Vzz_1e21_V_per_m2": -1.28, "asymmetry": 0.0, "isotope": "91Zr", "quadrupole_coupling_size_MHz": 5.44, "highest_NQR_line_MHz": 1.63}, "As": {"Vzz_1e21_V_per_m2": 0.56, "asymmetry": 0.81, "Vzz_axis": "at 38° to its shortest bond (to O)", "isotope": "75As", "quadrupole_coupling_size_MHz": 4.23, "highest_NQR_line_MHz": 2.33}, "O1": {"Vzz_1e21_V_per_m2": 12.9, "asymmetry": 0.1, "isotope": "17O", "quadrupole_coupling_size_MHz": 7.96, "highest_NQR_line_MHz": 2.38}, "O2": {"Vzz_1e21_V_per_m2": 12.8, "asymmetry": 0.04, "isotope": "17O", "quadrupole_coupling_size_MHz": 7.9, "highest_NQR_line_MHz": 2.37}}}, "ground_state": {"method": "r²SCAN", "program": "dft", "energy_above_hull_meV_per_atom": 0, "magnetic_order": "none"}, "notes_on_the_results": {"notes": ["By Löwdin's projections, As's p orbital along the axis of Vzz holds 0.64 electrons, and the two across it 0.65 each on average. These counts move charge from anions to cations, so they compare only between sites with like neighbours, and to about 0.03 electron. In our tests an imbalance of under 0.2 electron followed the gradient poorly.", "Where the asymmetry is near 1, Vzz's sign and axis say little."]}, "run_times": {"this_property": ["r²SCAN single point with electric field gradients (36 atoms, 4×4×4 k-mesh): 13 s on 16 vCPUs (AMD EPYC).", "r²SCAN single point (36 atoms, 4×4×4 k-mesh): 16 s on 16 vCPUs (AMD EPYC).", "Together these used 7.7 vCPU-minutes."]}}